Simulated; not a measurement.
{"formula": "NH4NiPO4·H2O", "space_group": "Pmn2_1", "property": "band gap and magnetic moments under pressure", "method": {"name": "r²SCAN+U+rVV10 (U = 2.4 eV on Ni), from cells of slightly less and more volume with the shape and atoms relaxed, at 0 K", "program": "dft", "known_error": "In our tests of r²SCAN on nine mostly stiff crystals without moments, the gap's dE/d ln V was on average 1.0 eV from the measured one and its dE/dP 7 meV per GPa, though a soft crystal's error per GPa can be many times that, and those tests say nothing of a magnet's slopes."}, "notes": ["Its molecules, chains or layers are only weakly bound to one another, so the modulus, and any slope per GPa, is rough.", "The remaining notes are on the crystal's structure and ground state.", "In our tests on oxides of divalent Mn or Ni, the gap in r²SCAN with a U was mostly too narrow, by up to 1.8 eV.", "r²SCAN+U+rVV10 can choose the wrong magnetic order, or give one to a crystal that really has none."], "caution": "Some of these results are doubtful; see the notes after them.", "values": {"gap_slope_with_pressure_meV_per_GPa": 18.7, "gap_slope_with_log_volume_eV": -1.14, "least_direct_gap_slope_with_log_volume_eV": -1.17, "log_moment_slope_with_log_volume": 0.0, "hydrostatic_bulk_modulus_GPa": 60.8}, "structure": {"cell": {"a": 5.536, "b": 8.746, "c": 4.696}, "sites": [["N", "2a", 0, 0.0282, 0], ["H", "2a", 0, 0.9563, 0.1771], ["H", "2a", 0, 0.9626, 0.8138], ["H", "4b", 0.1402, 0.3115, 0.5565], ["H", "4b", 0.1532, 0.0946, 0.0053], ["Ni", "2a", 0, 0.4803, 0.1411], ["P", "2a", 0, 0.6911, 0.5668], ["O", "2a", 0, 0.2971, 0.4328], ["O", "2a", 0, 0.6671, 0.8869], ["O", "2a", 0, 0.8637, 0.5033], ["O", "4b", 0.2218, 0.6139, 0.4192]], "relaxed_in": "r²SCAN+U+rVV10 (U = 2.4 eV on Ni)", "starting_structure": "a calculated one from the Materials Project"}, "ground_state": {"method": "r²SCAN+U+rVV10", "program": "dft", "energy_above_hull_meV_per_atom": 0, "band_gap_eV": 4.39, "magnetic_order": "antiferromagnetic"}, "notes_on_the_results": {"notes": ["With 2% less and more volume (steps of 0.02 in ln V), and the shape and atoms relaxed, in the same magnetic order, the pressure changes by +1.27 and −1.16 GPa, which is a bulk modulus of 60.8 GPa. Each 1% of volume changes a by 0.20%, b by 0.50% and c by 0.30%.", "The r²SCAN+U+rVV10 gap changes by +22 meV when squeezed and by −24 meV when stretched, so dE/d ln V is −1.14 eV and dE/dP is 18.7 meV per GPa.", "The least direct gap changes by +22 meV when squeezed and by −24 meV when stretched, so its dE/d ln V is −1.17 eV and its dE/dP is 19.2 meV per GPa.", "The integral of the spin density's size, which is 0.14 μB per atom, changes by 0.00% when squeezed and by 0.00% when stretched, so d ln m/d ln V is 0.00.", "Its elastic constants didn't settle whether the structure is mechanically stable, and these results are for it with its symmetry kept."]}, "run_times": {"this_property": ["r²SCAN+U+rVV10 relaxation in a fixed cell, 7 runs (56 atoms, 96 k-points, spin-polarised): from 52 s (2 steps) to 3.0 min (7 steps) on 16 vCPUs (AMD EPYC), summing to 14 min.", "r²SCAN+U+rVV10 single point with band energies, 3 runs (56 atoms, 96 k-points, bands at 39 k-points, spin-polarised): 55 to 85 s each on 16 vCPUs (AMD EPYC), summing to 3.8 min.", "Together these used 4.8 vCPU-hours."]}}